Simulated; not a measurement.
{"formula": "TiCoPd2", "space_group": "P4/mmm", "property": "relaxed structure and formation energy", "method": {"name": "r²SCAN", "program": "dft", "known_error": "On magnetic metals in our tests, it missed measured formation enthalpies by 0.08 eV per atom and volumes by 2% on average. Its competing phases and elements may have used any of our builds. Put on one zero, their energies agreed within 0.13 meV per atom in nine of ten, but about one magnetic run in fifty ended in another state."}, "notes": ["A learned potential took the relaxation's first steps, and DFT finished it. No distortion of lower symmetry was looked for, except any that an order of spins or orbitals brings, so the crystal may be unstable against one.", "The hull is built from a list of measured and predicted phases of these elements, in the same method. Most of those were relaxed by a learned potential and then loosely by DFT, which in a few left the potential's cell as it was.", "In our tests the cohesive energies of 22 transition metals missed by 0.4 eV per atom on average, and a compound carries its elements' errors in proportion.", "The states at the Fermi level are averaged over about 0.1 eV.", "The formation energy is relative to ω-Ti (lower in r²SCAN than its usual form), ferromagnetic fcc Co (lower in r²SCAN than its usual form) and fcc Pd (ferromagnetic in r²SCAN, unlike the real metal; the moments lower that metal by about 10 meV per Pd atom).", "Our list of phases has no other structure of this formula, so none was compared.", "r²SCAN puts the magnetic metals Cr, Fe and Co too low in energy beside many of their compounds, so one that has been made can seem unstable, most of all where that element is among its competing phases. In our tests, the formation energies of CoSb, Co₂P, Zr₂Co, HfCo₂, FeGe, FeSi and Cr₃Si lay about 0.1 to 0.2 eV per atom above measured ones, but those of Pt's alloys with Cr or Fe (CrPt₃, FePt, FePt₃ and Fe₃Pt) lay about as far below.", "r²SCAN can give a metal moments that are too large, or that the real one lacks, and can choose the wrong order."], "values": {"formation_energy_eV_per_atom": -0.424, "energy_above_hull_meV_per_atom": 83, "cohesive_energy_eV_per_atom": 4.83, "band_gap_eV": 0.0, "states_at_fermi_level_per_eV_per_atom": 0.46, "unenhanced_sommerfeld_coefficient_mJ_per_K2_per_mol_of_atoms": 1.08, "density_g_per_cm3": 9.59, "volume_Å3_per_atom": 13.84, "magnetic_order": "ferrimagnetic", "kind_of_order_is_decided_in_this_method": true, "net_moment_μB_per_formula_unit": 0.83, "dimensions_of_bonding": 3, "is_polar": false, "nearest_neighbours_Å": {"Pd–Pd": 2.69, "Ti–Co": 2.69}, "neighbours": {"Ti": "4 Co at 2.69 Å and 8 Pd at 2.70 Å [cuboctahedron]", "Co": "4 Ti at 2.69 Å and 8 Pd at 2.70 Å [cuboctahedron]", "Pd": "4 Pd at 2.69 Å, 4 Ti at 2.70 Å and 4 Co at 2.70 Å [cuboctahedron]"}, "shortest_distances_of_other_pairs_Å": {"Ti–Ti": 3.81, "Co–Co": 3.81}, "lowest_mixture_of_other_formulas": [{"formula": "TiPd3", "space_group": "P6_3/mmc", "share_of_atoms": 0.667, "formation_energy_eV_per_atom": -0.658, "structure_is_from": "the Materials Project"}, {"formula": "TiCo", "space_group": "Pm-3m", "share_of_atoms": 0.167, "formation_energy_eV_per_atom": -0.408, "structure_is_from": "the Materials Project"}, {"formula": "Co", "share_of_atoms": 0.167}], "energy_above_that_mixture_meV_per_atom": 83}, "structure": {"cell": {"a": 3.81, "c": 3.814}, "sites": [["Ti", "1a", 0, 0, 0], ["Co", "1c", 0.5, 0.5, 0], ["Pd", "2e", 0, 0.5, 0.5]], "relaxed_in": "r²SCAN", "before_relaxation": {"source": "a calculated one from the Alexandria database", "space_group": "P4/mmm", "cell": {"a": 3.824, "c": 3.84}, "sites": [["Ti", "1a", 0, 0, 0], ["Co", "1c", 0.5, 0.5, 0], ["Pd", "2e", 0, 0.5, 0.5]]}}, "run_times": {"relaxation_and_ground_state": ["The learned potential PET-OMat, first guess at the structure, which DFT may not use (4 atoms): 7 s on 4 vCPUs (Intel Xeon).", "r²SCAN single point (4 atoms, 150 k-points, spin-polarised): 8 s on 4 vCPUs (Intel Xeon).", "r²SCAN relaxation (4 atoms, 686 k-points, spin-polarised, 5 steps): 17 s on 4 vCPUs (Intel Xeon).", "r²SCAN relaxation, 4 runs (spin-polarised): from 11 s (4 atoms, 3,718 k-points, 4 steps) to 26 s (8 atoms, 1,960 k-points, 5 steps) on 16 vCPUs (AMD EPYC), summing to 73 s.", "r²SCAN single point, 10 runs (light settings): from 6 s (4 atoms, 768 k-points) to 37 s (8 atoms, 384 k-points, spin-polarised) on 4 vCPUs (AMD EPYC), summing to 2.2 min.", "r²SCAN single point, 3 runs (spin-polarised): from 9 s (16 atoms, 192 k-points, light settings) to 24 s (8 atoms, 800 k-points) on 16 vCPUs (AMD EPYC), summing to 54 s.", "r²SCAN single point with band energies (4 atoms, 3,920 k-points, bands at 322 k-points, spin-polarised): 12 s on 16 vCPUs (AMD EPYC).", "Together these used 48 vCPU-minutes."]}}